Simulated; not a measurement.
{"formula": "TiFe6Ge6", "space_group": "P6/mmm", "property": "magnetic moments under pressure", "method": {"name": "r²SCAN, from cells of slightly less and more volume with the shape and atoms relaxed, at 0 K", "program": "dft", "known_error": "In our tests of r²SCAN on three strongly magnetic metals, the net moment's fall with pressure was within 12% of the measured one in two of them, but three times too small in YFe₂, and in 29 crystals whose d ln m/d ln V was 1 or more, another meta-GGA found no magnetic order in half, and typically differed by a factor of two in the rest."}, "notes": ["The remaining notes are on the crystal's structure and ground state.", "r²SCAN puts the magnetic metals Cr, Fe and Co too low in energy beside many of their compounds, so one that has been made can seem unstable, most of all where that element is among its competing phases.", "r²SCAN can give a metal moments that are too large, or that the real one lacks, and can choose the wrong order."], "structure": {"cell": {"a": 5.024, "c": 8.077}, "sites": [["Ti", "1a", 0, 0, 0], ["Fe", "6i", 0.5, 0, 0.2494], ["Ge", "2c", "1/3", "2/3", 0], ["Ge", "2d", "1/3", "2/3", 0.5], ["Ge", "2e", 0, 0, 0.3308]], "relaxed_in": "r²SCAN", "starting_structure": "a calculated one from the Materials Project"}, "values": {"log_moment_slope_with_log_volume": 0.84, "hydrostatic_bulk_modulus_GPa": 141}, "ground_state": {"method": "r²SCAN", "program": "dft", "energy_above_hull_meV_per_atom": 7, "magnetic_order": "antiferromagnetic"}, "notes_on_the_results": {"notes": ["With 2% less and more volume (steps of 0.02 in ln V), and the shape and atoms relaxed, in the same magnetic order, the pressure changes by +2.96 and −2.68 GPa, which is a bulk modulus of 141 GPa. Each 1% of volume changes a by 0.34% and c by 0.31%.", "The integral of the spin density's size, which is 1.28 μB per atom, changes by −1.70% when squeezed and by +1.67% when stretched, so d ln m/d ln V is 0.84."]}, "run_times": {"this_property": ["r²SCAN relaxation in a fixed cell, 5 runs (13 atoms, 600 k-points, spin-polarised): from 27 s (3 steps) to 64 s (4 steps) on 16 vCPUs (AMD EPYC), summing to 3.4 min."]}}